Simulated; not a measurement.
{"material": "Cd(0001) on Sr-ended SrMoO₃(001) (cubic perovskite structure)", "family": "metal films on metallic oxides", "design": {"metal": "Cd(0001)", "substrate": "SrMoO3(001):Sr"}, "interface": "Cd(0001) on Sr-ended SrMoO₃(001) (cubic perovskite structure)", "metal_structure": "hcp", "model": "A clean film on a clean face, at 0 K. It is strained to a common cell with at least six of its atoms to a layer, and never to a smaller one or a multiple of that, even where the two lattices match, so it usually meets the face at many different sites. The work of adhesion is the work to part them, or twice the metal's surface energy if that is less. The contact angle follows from it by the Young–Dupré equation.", "method": "r²SCAN+rVV10 with PAW, in the DFT code. The learned potential PET-MAD searched for the face's reconstruction and the film's placing, and DFT relaxed the lowest that it found, with the ceramic's lower half held and the film's outer layers rigid. There is no dipole correction. Each material's crystal, the ceramic's surface energy and the metal's were calculated once beforehand, and aren't among this design's timed runs. The crystals are from the DFT code, and a surface energy whose method isn't given above is from the DFT code.", "check_against_measurements": {"summary": "No measurement of wetting was found for these crystals, so the values are unchecked. On insulating oxides and halides, the same method's changes were 0.73 J/m² off, against 0.84 for predicting none.", "properties": {}}, "known_limit": "There is no Hubbard U, and no spin unless the metal is a magnet, so the oxide's metal ions at the cut face may be poorly described.", "warnings": ["This face's ending names its highest atoms, or an ionic crystal's highest cation, which needn't make up its whole outer plane."], "work_of_adhesion_J_per_m2": 0.84, "work_to_part_J_per_m2": 0.84, "work_to_part_before_sides_relax_J_per_m2": 1.01, "work_to_part_by_PET_MAD_J_per_m2": 0.57, "given_back_as_sides_relax_J_per_m2": {"film": 0.05, "ceramic": 0.11}, "contact_angle_degrees": 34, "metal_surface_energy_J_per_m2": 0.46, "ceramic_surface_energy_mean_of_both_faces_J_per_m2": 1.56, "first_layer_above_highest_ceramic_atom_angstrom": 3.07, "first_layer_to_nearest_ceramic_atom": {"Cd–Sr": {"least_angstrom": 3.41, "mean_angstrom": 3.56, "film_atoms": 12, "film_atoms_near_the_least": 12, "near_means_within_angstrom": 0.35}, "Cd–O": {"least_angstrom": 2.62, "mean_angstrom": 3.52, "film_atoms": 12, "film_atoms_near_the_least": 2, "near_means_within_angstrom": 0.35}, "Cd–Mo": {"least_angstrom": 4.58, "mean_angstrom": 5.32, "film_atoms": 12, "film_atoms_near_the_least": 2, "near_means_within_angstrom": 0.35}}, "in_the_top_angstrom_of_a_cell_of_the_bare_face": "1 O and 1 Sr", "area_angstrom2": 94.1, "film_principal_strains": [0.049, -0.0204], "angle_as_laid_between_film_shortest_in_plane_bond_and_face_shortest_repeat_degrees": 0.0, "k_mesh": [3, 3, 1], "crystals": ["SrMoO₃ is indexed in Pm-3m, with a = 3.961 Å, as DFT relaxed it. It started from the Materials Project's entry mp-18747, which PET-MAD relaxed first."], "structure_relaxed_by_PET_MAD": {"cell_angstrom": [[3.961, 7.922, 0.0], [-7.922, 7.922, 0.0], [0.0, 0.0, 32.399]], "elements": ["Sr", "Sr", "Sr", "Sr", "Sr", "Sr", "O", "O", "O", "O", "O", "O", "Mo", "Mo", "Mo", "Mo", "Mo", "Mo", "O", "O", "O", "O", "O", "O", "O", "O", "O", "O", "O", "O", "Sr", "Sr", "Sr", "Sr", "Sr", "Sr", "O", "O", "O", "O", "O", "O", "Mo", "Mo", "Mo", "Mo", "Mo", "Mo", "O", "O", "O", "O", "O", "O", "O", "O", "O", "O", "O", "O", "Sr", "Sr", "Sr", "Sr", "Sr", "Sr", "O", "O", "O", "O", "O", "O", "Mo", "Mo", "Mo", "Mo", "Mo", "Mo", "O", "O", "O", "O", "O", "O", "O", "O", "O", "O", "O", "O", "Cd", "Cd", "Cd", "Cd", "Cd", "Cd", "Cd", "Cd", "Cd", "Cd", "Cd", "Cd", "Cd", "Cd", "Cd", "Cd", "Cd", "Cd", "Cd", "Cd", "Cd", "Cd", "Cd", "Cd", "Cd", "Cd", "Cd", "Cd", "Cd", "Cd", "Cd", "Cd", "Cd", "Cd", "Cd", "Cd", "Cd", "Cd", "Cd", "Cd", "Cd", "Cd", "Cd", "Cd", "Cd", "Cd", "Cd", "Cd"], "positions_angstrom": [[-1.943, 1.982, 15.373], [-1.989, 5.954, 15.268], [-2.024, 9.914, 15.375], [-5.939, 5.99, 15.288], [-5.952, 9.892, 15.357], [1.961, 5.869, 15.272], [0.006, 11.928, 15.37], [-3.974, 7.97, 15.32], [-3.982, 11.83, 15.327], [3.999, 7.972, 15.337], [0.035, 3.911, 15.322], [-0.01, 7.893, 15.373], [-0.0, 11.881, 13.424], [-3.957, 7.934, 13.393], [-3.955, 11.878, 13.4], [3.956, 7.928, 13.403], [-0.003, 3.953, 13.393], [0.004, 7.931, 13.426], [-1.981, 3.964, 13.403], [-1.974, 7.93, 13.395], [-1.975, 11.888, 13.405], [-5.94, 7.928, 13.365], [1.984, 3.96, 13.359], [1.981, 7.922, 13.413], [0.007, 9.905, 13.434], [-3.956, 5.946, 13.388], [-3.951, 9.905, 13.345], [-3.957, 13.864, 13.415], [-0.003, 1.978, 13.35], [0.003, 5.941, 13.394], [-1.991, 1.978, 11.375], [-1.984, 5.94, 11.369], [-1.977, 9.9, 11.377], [-5.943, 5.937, 11.37], [-5.946, 9.9, 11.377], [1.974, 5.942, 11.366], [-3.96, 3.952, 11.417], [-3.952, 7.917, 11.402], [-3.948, 11.901, 11.406], [-0.011, -0.012, 11.407], [-0.01, 3.972, 11.403], [0.006, 7.936, 11.418], [-3.961, 3.961, 9.437], [-3.961, 7.922, 9.437], [-3.961, 11.883, 9.437], [0.0, 0.0, 9.437], [-0.0, 3.961, 9.437], [-0.0, 7.922, 9.437], [-1.98, 3.961, 9.437], [-1.98, 7.922, 9.437], [-1.98, 11.883, 9.437], [-5.941, 7.922, 9.437], [1.98, 3.961, 9.437], [1.98, 7.922, 9.437], [-0.0, 9.902, 9.437], [-3.961, 5.941, 9.437], [-3.961, 9.902, 9.437], [-3.961, 13.863, 9.437], [-0.0, 1.98, 9.437], [-0.0, 5.941, 9.437], [-1.98, 1.98, 7.331], [-1.98, 5.941, 7.331], [-1.98, 9.902, 7.331], [-5.941, 5.941, 7.331], [-5.941, 9.902, 7.331], [1.981, 5.941, 7.331], [-3.96, 3.96, 7.475], [-3.96, 7.921, 7.475], [-3.96, 11.882, 7.475], [-7.921, 7.921, 7.475], [0.001, 3.96, 7.475], [0.001, 7.921, 7.475], [-3.96, 3.961, 5.55], [-3.96, 7.922, 5.55], [-3.96, 11.883, 5.55], [-7.921, 7.922, 5.55], [0.0, 3.961, 5.55], [0.0, 7.922, 5.55], [-1.98, 3.96, 5.5], [-1.98, 7.921, 5.5], [-1.98, 11.882, 5.5], [-5.941, 7.921, 5.5], [-5.941, 11.882, 5.5], [1.981, 7.921, 5.5], [0.0, 9.902, 5.501], [-3.961, 5.941, 5.501], [-3.961, 9.902, 5.501], [-3.961, 13.863, 5.501], [0.0, 1.98, 5.501], [0.0, 5.941, 5.501], [-3.042, 12.577, 18.548], [-1.433, 9.941, 18.873], [0.193, 7.451, 18.048], [-6.022, 12.65, 18.722], [-4.394, 9.951, 18.699], [-2.752, 7.278, 18.593], [-1.053, 4.702, 18.559], [-7.362, 9.992, 18.734], [-5.7, 7.3, 18.695], [-4.012, 4.532, 18.113], [1.557, 9.953, 18.884], [-4.691, 15.289, 18.328], [-4.65, 13.462, 21.351], [-3.025, 10.824, 21.408], [-1.313, 8.13, 21.386], [0.283, 5.551, 21.281], [-5.978, 10.804, 21.44], [-4.296, 8.143, 21.372], [-2.682, 5.519, 21.292], [-1.019, 2.905, 21.444], [-7.29, 8.147, 21.335], [-1.672, 13.433, 21.351], [-0.041, 10.837, 21.418], [1.64, 8.129, 21.358], [-3.059, 12.571, 24.113], [-1.409, 9.93, 24.113], [0.241, 7.29, 24.113], [-6.03, 12.571, 24.113], [-4.38, 9.93, 24.113], [-2.729, 7.29, 24.113], [-1.079, 4.649, 24.113], [-7.35, 9.93, 24.113], [-5.7, 7.29, 24.113], [-4.05, 4.649, 24.113], [1.562, 9.93, 24.113], [-4.71, 15.211, 24.113], [-4.6, 13.451, 26.899], [-2.949, 10.81, 26.899], [-1.299, 8.17, 26.899], [0.351, 5.529, 26.899], [-5.92, 10.81, 26.899], [-4.27, 8.17, 26.899], [-2.619, 5.529, 26.899], [-0.969, 2.888, 26.899], [-7.24, 8.17, 26.899], [-1.629, 13.451, 26.899], [0.021, 10.81, 26.899], [1.672, 8.17, 26.899]]}, "structure_relaxed_by_DFT": {"cell_angstrom": [[3.961, 7.922, 0.0], [-7.922, 7.922, 0.0], [0.0, 0.0, 32.399]], "elements": ["Sr", "Sr", "Sr", "Sr", "Sr", "Sr", "O", "O", "O", "O", "O", "O", "Mo", "Mo", "Mo", "Mo", "Mo", "Mo", "O", "O", "O", "O", "O", "O", "O", "O", "O", "O", "O", "O", "Sr", "Sr", "Sr", "Sr", "Sr", "Sr", "O", "O", "O", "O", "O", "O", "Mo", "Mo", "Mo", "Mo", "Mo", "Mo", "O", "O", "O", "O", "O", "O", "O", "O", "O", "O", "O", "O", "Sr", "Sr", "Sr", "Sr", "Sr", "Sr", "O", "O", "O", "O", "O", "O", "Mo", "Mo", "Mo", "Mo", "Mo", "Mo", "O", "O", "O", "O", "O", "O", "O", "O", "O", "O", "O", "O", "Cd", "Cd", "Cd", "Cd", "Cd", "Cd", "Cd", "Cd", "Cd", "Cd", "Cd", "Cd", "Cd", "Cd", "Cd", "Cd", "Cd", "Cd", "Cd", "Cd", "Cd", "Cd", "Cd", "Cd", "Cd", "Cd", "Cd", "Cd", "Cd", "Cd", "Cd", "Cd", "Cd", "Cd", "Cd", "Cd", "Cd", "Cd", "Cd", "Cd", "Cd", "Cd", "Cd", "Cd", "Cd", "Cd", "Cd", "Cd"], "positions_angstrom": [[-1.94, 1.972, 15.333], [-1.984, 5.952, 15.259], [-2.015, 9.916, 15.332], [-5.94, 5.981, 15.273], [-5.943, 9.894, 15.316], [1.98, 5.879, 15.258], [-0.001, 11.947, 15.372], [-3.975, 7.954, 15.313], [-3.985, 11.846, 15.321], [3.988, 7.959, 15.328], [0.03, 3.916, 15.315], [0.001, 7.886, 15.377], [0.0, 11.885, 13.409], [-3.956, 7.928, 13.384], [-3.954, 11.881, 13.387], [3.957, 7.921, 13.389], [-0.004, 3.955, 13.385], [0.005, 7.924, 13.409], [-1.982, 3.962, 13.376], [-1.975, 7.925, 13.372], [-1.977, 11.884, 13.376], [-5.94, 7.924, 13.339], [1.982, 3.958, 13.332], [1.98, 7.918, 13.378], [0.004, 9.905, 13.418], [-3.96, 5.946, 13.352], [-3.952, 9.904, 13.335], [-3.959, 13.862, 13.378], [-0.009, 1.977, 13.333], [0.001, 5.938, 13.364], [-1.986, 1.98, 11.384], [-1.98, 5.942, 11.377], [-1.973, 9.903, 11.384], [-5.938, 5.941, 11.377], [-5.942, 9.902, 11.384], [1.978, 5.942, 11.375], [-3.96, 3.946, 11.393], [-3.952, 7.92, 11.381], [-3.95, 11.892, 11.383], [-0.008, -0.011, 11.384], [-0.01, 3.966, 11.382], [0.002, 7.936, 11.394], [-3.961, 3.961, 9.437], [-3.961, 7.922, 9.437], [-3.961, 11.883, 9.437], [0.0, 0.0, 9.437], [0.0, 3.961, 9.437], [0.0, 7.922, 9.437], [-1.98, 3.961, 9.437], [-1.98, 7.922, 9.437], [-1.98, 11.883, 9.437], [-5.941, 7.922, 9.437], [1.98, 3.961, 9.437], [1.98, 7.922, 9.437], [0.0, 9.902, 9.437], [-3.961, 5.941, 9.437], [-3.961, 9.902, 9.437], [-3.961, 13.863, 9.437], [0.0, 1.98, 9.437], [0.0, 5.941, 9.437], [-1.98, 1.98, 7.331], [-1.98, 5.941, 7.331], [-1.98, 9.902, 7.331], [-5.941, 5.941, 7.331], [-5.941, 9.902, 7.331], [1.981, 5.941, 7.331], [-3.96, 3.96, 7.475], [-3.96, 7.921, 7.475], [-3.96, 11.882, 7.475], [-7.921, 7.921, 7.475], [0.001, 3.96, 7.475], [0.001, 7.921, 7.475], [-3.96, 3.961, 5.55], [-3.96, 7.922, 5.55], [-3.96, 11.883, 5.55], [-7.921, 7.922, 5.55], [0.0, 3.961, 5.55], [0.0, 7.922, 5.55], [-1.98, 3.96, 5.5], [-1.98, 7.921, 5.5], [-1.98, 11.882, 5.5], [-5.941, 7.921, 5.5], [-5.941, 11.882, 5.5], [1.981, 7.921, 5.5], [0.0, 9.902, 5.501], [-3.961, 5.941, 5.501], [-3.961, 9.902, 5.501], [-3.961, 13.863, 5.501], [0.0, 1.98, 5.501], [0.0, 5.941, 5.501], [-3.021, 12.564, 18.462], [-1.415, 9.934, 18.703], [0.197, 7.434, 17.955], [-6.009, 12.63, 18.592], [-4.385, 9.942, 18.558], [-2.749, 7.282, 18.487], [-1.027, 4.688, 18.44], [-7.35, 9.977, 18.597], [-5.693, 7.29, 18.573], [-3.993, 4.544, 18.01], [1.564, 9.96, 18.715], [-4.698, 15.278, 18.294], [-4.66, 13.473, 21.192], [-3.017, 10.825, 21.242], [-1.332, 8.145, 21.233], [0.28, 5.554, 21.152], [-5.974, 10.813, 21.279], [-4.311, 8.155, 21.219], [-2.687, 5.525, 21.136], [-1.025, 2.913, 21.281], [-7.306, 8.168, 21.195], [-1.682, 13.445, 21.205], [-0.041, 10.84, 21.252], [1.617, 8.148, 21.202], [-3.08, 12.585, 23.91], [-1.43, 9.944, 23.91], [0.22, 7.304, 23.91], [-6.051, 12.585, 23.91], [-4.401, 9.944, 23.91], [-2.75, 7.304, 23.91], [-1.1, 4.663, 23.91], [-7.371, 9.944, 23.91], [-5.721, 7.304, 23.91], [-4.07, 4.663, 23.91], [1.541, 9.944, 23.91], [-4.731, 15.226, 23.91], [-4.621, 13.465, 26.695], [-2.97, 10.825, 26.695], [-1.32, 8.184, 26.695], [0.33, 5.543, 26.695], [-5.941, 10.825, 26.695], [-4.291, 8.184, 26.695], [-2.64, 5.543, 26.695], [-0.99, 2.903, 26.695], [-7.261, 8.184, 26.695], [-1.65, 13.465, 26.695], [0.0, 10.825, 26.695], [1.651, 8.184, 26.695]]}, "run_times": ["search of a film's placings with PET-MAD (138 atoms): 126 s on 16 vCPUs (AMD EPYC).", "r²SCAN+rVV10 relaxation of a slab, 5 runs (48 to 138 atoms): 50 to 673 s each on 16 vCPUs (AMD EPYC, Intel Xeon).", "r²SCAN+rVV10 relaxation of a joined cell (138 atoms): 969 s on 16 vCPUs (Intel Xeon).", "r²SCAN+rVV10 relaxation of a bare slab, 2 runs (90 atoms): 242 to 497 s each on 16 vCPUs (AMD EPYC, Intel Xeon).", "r²SCAN+rVV10 relaxation of a bare film in the DFT code, 2 runs (48 atoms): 150 to 362 s each on 16 vCPUs (AMD EPYC, Intel Xeon)."]}